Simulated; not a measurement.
{"formula": "BaSrZn", "space_group": "P4/nmm", "property": "electric field gradients and quadrupole couplings", "method": {"name": "r²SCAN+rVV10", "program": "dft", "known_error": "In our tests on 74 crystals, 83 quadrupole couplings of various elements lay typically 10% from the measured ones, and within 25% four times in five, though small ones can be far off."}, "notes": ["The gradients are for atoms at rest. Vzz is the tensor's principal value of largest size. A coupling is the size of eQVzz/h, for the isotope's tabulated quadrupole moment Q (Stone, IAEA, INDC(NDS)-0833, 2021)."], "caution": "Some of these results are doubtful; see the notes after them.", "structure": {"origin_choice": 2, "cell": {"a": 4.014, "c": 14.653}, "sites": [["Ba", "2c", 0.25, 0.25, 0.1289], ["Sr", "2c", 0.25, 0.25, 0.3859], ["Zn", "2c", 0.25, 0.25, 0.7359]], "relaxed_in": "r²SCAN+rVV10", "starting_structure": "a calculated one from the Open Quantum Materials Database"}, "values": {"sites": {"Ba": {"Vzz_1e21_V_per_m2": -1.46, "asymmetry": 0.0, "isotope": "137Ba", "quadrupole_coupling_size_MHz": 8.32, "highest_NQR_line_MHz": 4.16}, "Sr": {"Vzz_1e21_V_per_m2": 0.99, "asymmetry": 0.0, "isotope": "87Sr", "quadrupole_coupling_size_MHz": 7.3, "highest_NQR_line_MHz": 1.22}, "Zn": {"Vzz_1e21_V_per_m2": 0.61, "asymmetry": 0.0, "Vzz_axis": "along c", "isotope": "67Zn", "quadrupole_coupling_size_MHz": 1.8, "highest_NQR_line_MHz": 0.54}}}, "ground_state": {"method": "r²SCAN+rVV10", "program": "dft", "energy_above_hull_meV_per_atom": 6, "magnetic_order": "none"}, "notes_on_the_results": {"notes": ["At Ba and Sr, a coarser mesh of k-points may change the gradient by up to a quarter, or by 0.04 × 10²¹ V/m² where it is small.", "The remaining notes are on the crystal's structure and ground state.", "No moments are counted, by the atomic spheres and the net moment, but the run that gives the ground state's energy is spin-polarised, which the real crystal may not be. Its spin density's absolute value adds up to 0.05 μB per atom. Other results here may be for a state without spin."]}, "run_times": {"this_property": ["r²SCAN+rVV10 single point with electric field gradients (6 atoms, 1,600 k-points): 15 s on 16 vCPUs (AMD EPYC).", "r²SCAN+rVV10 single point with electric field gradients (6 atoms, 726 k-points): 25 s on 4 vCPUs (AMD EPYC).", "Together these used 5.7 vCPU-minutes."]}}